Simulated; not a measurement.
{"formula": "Cs3ZnH5", "space_group": "I4/mcm", "property": "Seebeck coefficient against doping and temperature", "of": {"carriers": "holes"}, "method": {"name": "Boltzmann equation at a constant relaxation time, on r²SCAN's bands with spin–orbit coupling", "program": "The DFT code and BoltzTraP2 26.3.1", "known_error": "In our only tests with gaps over 1 eV in r²SCAN, on three oxides and TiCoSb, whose gaps reach 2.2 eV, it fell short of all 14 measured coefficients, typically by a third."}, "notes": ["BoltzTraP2 interpolated the bands from 91 k-points that symmetry leaves distinct, and misses further points near the edges by about 1 meV.", "Each mass is that of one parabolic band with as many holes and the same conductivity or Seebeck coefficient.", "The values without an axis are for grains of all orientations side by side.", "While one sign of carrier conducts, the coefficient depends on how the relaxation time changes with energy, and not on its length. The second set of values has scattering in proportion to the density of states, which in doped crystals missed measurements by more, nearly always falling short, and sometimes had the wrong sign.", "The highest power factor is sought among the dopings of 10¹⁷ to 10²¹ per cm³ that give the coefficient the carriers' own sign, and leave the Fermi level within 0.5 eV of the gap.", "Doping only moves the Fermi level in the static crystal's bands, which is crude at 10²¹ per cm³. Phonon drag and polarons are left out, and whether the crystal can be so doped or so heated isn't calculated.", "The remaining notes are on the crystal's structure and ground state.", "The gap in r²SCAN is typically 20 to 30% too narrow, by our tests."], "structure": {"cell": {"a": 8.246, "c": 12.206}, "sites": [["Cs", "4a", 0, 0, 0.25], ["Cs", "8h", 0.1781, 0.6781, 0], ["Zn", "4b", 0, 0.5, 0.25], ["H", "4c", 0, 0, 0], ["H", "16l", 0.1149, 0.6149, 0.3297]], "relaxed_in": "r²SCAN", "starting_structure": "a calculated one from the Materials Project"}, "values": {"net_doping_per_cm3": [1e+18, 1e+19, 1e+20, 1e+21], "seebeck_coefficient_microvolt_per_K": {"300 K": [465, 271, 105, 31], "600 K": [560, 363, 179, 60], "900 K": [618, 420, 230, 79]}, "seebeck_coefficient_with_scattering_by_density_of_states_microvolt_per_K": {"300 K": [410, 219, 66, -6], "600 K": [500, 304, 123, 4], "900 K": [552, 355, 165, 18]}, "seebeck_coefficient_by_axis_microvolt_per_K": {"a": {"300 K": [464, 270, 105, 27], "600 K": [558, 361, 176, 53], "900 K": [614, 416, 225, 72]}, "c": {"300 K": [466, 271, 107, 36], "600 K": [562, 366, 182, 67], "900 K": [623, 426, 236, 87]}}, "conductivity_over_relaxation_time_1e18_per_ohm_m_s": {"300 K": [0.034, 0.33, 3.1, 21], "600 K": [0.03, 0.3, 2.9, 21], "900 K": [0.027, 0.27, 2.6, 19]}, "conductivity_over_relaxation_time_by_axis_1e18_per_ohm_m_s": {"a": {"300 K": [0.03, 0.3, 2.8, 18], "600 K": [0.027, 0.27, 2.5, 17], "900 K": [0.024, 0.24, 2.3, 16]}, "c": {"300 K": [0.04, 0.4, 3.8, 28], "600 K": [0.037, 0.37, 3.6, 28], "900 K": [0.034, 0.34, 3.3, 26]}}, "fermi_level_below_the_valence_band_top_eV": {"300 K": [-0.07, -0.01, 0.09, 0.35], "600 K": [-0.21, -0.09, 0.06, 0.33], "900 K": [-0.37, -0.19, 0.01, 0.31]}, "conductivity_mass_in_electron_masses": {"300 K": [0.84, 0.85, 0.91, 1.3], "600 K": [0.93, 0.93, 0.98, 1.4], "900 K": [1.0, 1.0, 1.1, 1.5]}, "seebeck_mass_in_electron_masses": {"300 K": [0.8, 0.8, 0.83, 1.0], "600 K": [0.84, 0.84, 0.86, 1.0], "900 K": [0.87, 0.87, 0.89, 0.91]}, "highest_power_factor_over_relaxation_time_1e10_W_per_m_K2_s": {"300 K": 3.6, "600 K": 9.7, "900 K": 16}, "doping_at_that_power_factor_per_cm3": {"300 K": 6e+19, "600 K": 2e+20, "900 K": 3e+20}, "seebeck_coefficient_at_that_power_factor_microvolt_per_K": {"300 K": 138, "600 K": 135, "900 K": 149}, "gap_of_these_bands_eV": 3.12}, "ground_state": {"method": "r²SCAN", "program": "dft", "energy_above_hull_meV_per_atom": 0, "magnetic_order": "none"}, "notes_on_the_results": {"notes": ["The bands have a gap of 3.12 eV, against a gap of 3.12 eV without spin–orbit coupling.", "Within 0.3 eV of their top, the valence bands have maxima at Γ (one valley)."]}, "run_times": {"this_property": ["r²SCAN+SOC single point with band energies, 3 runs (18 atoms, 3×3×3 k-mesh): from 11 s (bands at 18 k-points) to 27 s (bands at 63 k-points) on 16 vCPUs (AMD EPYC), summing to 52 s.", "BoltzTraP2, band interpolation and Boltzmann transport (18 atoms, 9 bands, 91 irreducible k-points): 5 s on 4 vCPUs (AMD EPYC).", "BoltzTraP2, band interpolation and search for valleys (18 atoms, 9 bands, 91 irreducible k-points): 3 s on 4 vCPUs (AMD EPYC).", "Together these used 14 vCPU-minutes."]}}